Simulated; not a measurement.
{"material": "amorphous HfSiO₄", "defect": "W in place of Hf", "method": "These results are calculated by density functional theory, in the hybrid HSE06 unless a key names another functional. The film is modelled by 6 periodic cells, with no surface, which were chosen from 8 for a low energy, a wide gap and few dangling bonds. First the learned potential PET-MAD-S 1.6 quenched them from the melt at about 70 K/ps, with springs to keep hot anions from pairing. r²SCAN then aged each by keeping whichever of over 100 local disturbances lowered it, and r²SCAN+rVV10 relaxed it to zero stress. Plain r²SCAN then relaxed its atoms once more. Each site is a random Hf atom of a cell. The film only relaxes about the defect, and isn't melted or annealed with it, so an impurity that was there during growth may be bonded otherwise. Our plane-wave PAW DFT code relaxed each charge at fixed volume and spin, first in r²SCAN (500 eV) from distorted starts and from the neighbouring charges' structures, and then in HSE06 (450 eV) from the best of those, at Γ. Spin–orbit coupling and zero-point motion are left out. Charged cells have Kumagai and Oba's correction, and vertical levels that of Gake et al., both in our own code, with the film's dielectric constants from perturbation theory in r²SCAN, at Γ in one to three of its cells.", "known_error": "In our tests, mostly on vacancies, H and main-group guests in oxides and nitrides, a site's thermodynamic level in HSE06 moved by 0.05 eV in VASP at the same structures (root mean square), by 0.2 in a cell four times as large, and by 0.2 with 60% more starts, which moved a mean of six sites by 0.1. Most hardly moved, and a few by 1 eV or more. Those starts moved HSE06's vertical levels by 0.4 eV, and formation energies in both HSE06 and r²SCAN by 0.2, apart from two sites in Si₃N₄. Where we compared them, HSE06's gaps of such cells lay from about 1.5 eV under measured ones (SiO₂ and AlN) to about 1 over (Nb₂O₅), so whether a level near an edge is in a real film's gap isn't settled.", "check_against_measurements": "In HSE06, eleven vertical levels in amorphous oxides were 0.9 eV from measured absorption, photoemission and detrapping energies (root mean square), which misses our bar of 0.6, though an absorption also has the attraction that these leave out. The error in a change was 1.2 eV, against 2.1 for predicting none. HSE06's thermodynamic levels in two silicate glasses failed against redox potentials in melts: under 80% of pairs were in order, and changes were worse than predicting none. A melt compensates each charge and these cells don't, and the errors follow the defect's charge, by about 1 eV for each unit.", "definitions": "A level is the Fermi level at which two relaxed charges are equal in energy, whatever barrier lies between them. A vertical level keeps the atoms of its first charge, and has no attraction between electron and hole. Each method's edges are its own highest filled and lowest empty levels of the same cell with nothing added. They can be tail states, and they and the film's own traps can lie on the miscoordinated atoms that a fast quench leaves. U is the level at which a charge gains an electron less that at which it loses one. It is given only at sites where every carrier is on or beside the defect, and the spin on the W changes in both steps with no bond between anions made or broken, so its mean needn't be the difference of the mean levels. A carrier counts as spread if under about half of it lies in a sphere of 15 atoms' volume. So small a cell can't hold a shallow, hydrogen-like state. A state with no unpaired electron is spin-restricted. Each method has its own state of each charge, which is the lowest that it found, except that one with a spread carrier has to be 0.7 eV lower to count, and one with a carrier trapped elsewhere 0.5 eV. Charges that weren't tried can be lower, as the film itself can trap further carriers. A bond is any contact within 0.45 Å of the covalent radii's sum that no third atom bridges at over 80°. Formation energies have the Fermi level at the method's own valence edge, and exchange atoms with bcc W and hcp Hf. They leave out what the glass itself gained, where undoing the defect shows a gain. If the W held all the change, its formal valence would be the charge plus 4. An atom's spin or share is that in its Voronoi cell.", "charges_tried": ["+2", "+1", "0", "−1"], "site": "5 of 6", "place_angstrom": [8.92, 8.49, 11.28], "bonds_of_the_Hf_that_was_there_in_r2scan": "O at 1.92, O at 2.00, O at 2.17, O at 2.21, O at 2.22, O at 2.40 Å", "the_host_cells_atoms_by_number_of_bonds_in_r2scan": {"Hf": {"5": 5, "6": 9, "7": 4}, "O": {"2": 40, "3": 29, "4": 3}, "Si": {"4": 18}}, "structure_before_relaxing_made_from_the_r2scan_host": {"lattice_angstrom": [[11.917, 0.089, -0.048], [0.1, 10.959, -0.023], [-0.044, -0.022, 11.707]], "positions_angstrom": {"Hf1": [8.77, 1.28, 11.3], "Hf2": [3.52, 7.93, 1.06], "Hf3": [5.63, 10.28, 0.23], "Hf4": [7.26, 10.35, 9.0], "Hf5": [11.68, 1.98, 4.82], "Hf6": [3.83, 9.63, 4.35], "Hf7": [6.43, 8.06, 6.2], "Hf8": [4.87, 8.41, 9.19], "Hf9": [7.52, 6.52, 8.94], "Hf10": [10.15, 3.34, 2.2], "Hf11": [7.11, 8.44, 2.9], "Hf12": [7.24, 3.29, 9.19], "Hf13": [11.33, 5.19, 5.19], "Hf14": [0.29, 3.2, 10.49], "Hf15": [1.76, 10.79, 9.39], "Hf16": [0.06, 0.48, 0.44], "Hf17": [10.35, 4.05, 7.98], "O18": [3.36, 3.97, 8.41], "O19": [3.06, 6.53, 9.05], "O20": [10.43, 0.71, 10.25], "O21": [10.52, 1.32, 3.08], "O22": [12.01, 10.23, 8.63], "O23": [5.75, 6.94, 8.07], "O24": [9.33, 9.65, 9.22], "O25": [10.73, 4.71, 10.14], "O26": [1.11, 6.04, 4.98], "O27": [8.04, 8.33, 4.79], "O28": [8.25, 10.84, 2.82], "O29": [1.53, 7.56, 7.08], "O30": [10.36, 8.79, 5.96], "O31": [9.82, 6.41, 4.9], "O32": [5.85, 2.89, 10.71], "O33": [8.52, 4.91, 8.46], "O34": [10.9, 3.3, 6.06], "O35": [6.68, 6.6, 2.67], "O36": [0.69, 7.6, 9.62], "O37": [2.1, 0.93, 7.92], "O38": [6.04, 6.36, 5.38], "O39": [10.88, 8.17, 11.49], "O40": [10.05, 0.55, 7.5], "O41": [5.52, 9.01, 1.8], "O42": [1.62, 1.9, 5.44], "O43": [7.21, 8.32, 9.88], "O44": [6.12, 0.85, 1.35], "O45": [4.07, 4.96, 10.86], "O46": [11.17, 2.48, 0.46], "O47": [8.79, 6.39, 10.75], "O48": [5.72, 9.12, 4.58], "O49": [7.51, 0.25, 7.24], "O50": [1.34, 0.48, 1.91], "O51": [11.59, 3.72, 3.56], "O52": [8.39, 8.41, 1.4], "O53": [8.7, 1.75, 5.4], "O54": [8.72, 2.66, 7.79], "O55": [5.89, 9.38, 7.68], "O56": [8.45, 2.06, 1.49], "O57": [3.17, 10.62, 5.87], "O58": [5.26, 4.59, 3.55], "O59": [1.71, 7.49, 0.34], "O60": [3.64, 10.64, 0.53], "O61": [10.53, 9.63, 3.43], "O62": [11.61, 11.06, 5.31], "O63": [3.98, 2.03, 6.62], "O64": [7.8, 10.4, 11.31], "O65": [11.17, 5.58, 7.12], "O66": [5.84, 3.29, 7.88], "O67": [8.3, 7.44, 7.07], "O68": [1.64, 4.57, 10.28], "O69": [4.63, 8.21, 11.17], "O70": [11.74, 2.81, 8.69], "O71": [3.7, 0.37, 3.22], "O72": [0.91, 9.76, 11.18], "O73": [3.19, 7.84, 5.03], "O74": [5.96, 4.7, 0.99], "O75": [5.39, 10.35, 9.91], "O76": [4.39, 4.5, 6.05], "O77": [10.21, 10.81, 1.0], "O78": [7.63, 1.3, 9.68], "O79": [8.87, 3.71, 3.67], "O80": [2.84, 9.01, 8.9], "O81": [6.82, 2.05, 3.62], "O82": [2.78, 9.19, 2.49], "O83": [6.51, 5.19, 10.09], "O84": [8.66, 3.46, 10.85], "O85": [9.91, 4.9, 1.0], "O86": [6.94, 3.88, 5.46], "O87": [0.75, 8.63, 4.77], "O88": [1.23, 1.33, 10.74], "O89": [4.13, 6.35, 1.94], "Si90": [8.7, 1.27, 6.96], "Si91": [7.29, 1.24, 2.34], "Si92": [7.84, 2.89, 4.58], "Si93": [0.51, 8.15, 11.15], "Si94": [2.66, 1.13, 6.41], "Si95": [5.55, 4.38, 11.16], "Si96": [5.65, 4.84, 5.11], "Si97": [10.5, 10.73, 8.84], "Si98": [9.23, 7.66, 5.71], "Si99": [9.9, 10.86, 2.62], "Si100": [9.46, 4.92, 11.15], "Si101": [11.31, 9.56, 4.89], "Si102": [1.93, 7.63, 8.61], "Si103": [4.38, 3.44, 7.26], "Si104": [5.5, 5.56, 2.29], "Si105": [2.92, 10.8, 1.99], "Si106": [3.04, 4.97, 9.63], "Si107": [1.69, 7.47, 5.45], "W108": [8.92, 8.49, 11.28]}}, "gap_in_hse06_ev": 5.92, "gap_in_r2scan_ev": 4.71, "levels": [{"charges": "+2/+1", "above_valence_edge_in_hse06_ev": 2.61, "below_conduction_edge_in_hse06_ev": 3.31, "above_valence_edge_in_r2scan_ev": 1.89}, {"charges": "+1/0", "above_valence_edge_in_hse06_ev": 3.56, "below_conduction_edge_in_hse06_ev": 2.36, "above_valence_edge_in_r2scan_ev": 2.82}, {"charges": "0/−1", "above_valence_edge_in_hse06_ev": 4.43, "below_conduction_edge_in_hse06_ev": 1.49, "above_valence_edge_in_r2scan_ev": 3.59}], "vertical_levels": [{"from_charge": "+2", "to_charge": "+1", "above_valence_edge_in_hse06_ev": 3.97, "below_conduction_edge_in_hse06_ev": 1.95}, {"from_charge": "+1", "to_charge": "+2", "above_valence_edge_in_hse06_ev": 1.3, "below_conduction_edge_in_hse06_ev": 4.62}, {"from_charge": "+1", "to_charge": "0", "above_valence_edge_in_hse06_ev": 4.82, "below_conduction_edge_in_hse06_ev": 1.1}, {"from_charge": "0", "to_charge": "+1", "above_valence_edge_in_hse06_ev": 2.29, "below_conduction_edge_in_hse06_ev": 3.63}, {"from_charge": "0", "to_charge": "−1", "above_valence_edge_in_hse06_ev": 5.9, "below_conduction_edge_in_hse06_ev": 0.02}, {"from_charge": "−1", "to_charge": "0", "above_valence_edge_in_hse06_ev": 2.91, "below_conduction_edge_in_hse06_ev": 3.01}], "u_by_charge_in_hse06_ev": {"+1": 0.95, "0": 0.87}, "states_in_hse06": [{"charge": "+2", "unpaired_electrons": 0, "lowest_of_the_charges_tried_at_fermi_levels": "below 2.61 eV", "formation_energy_in_r2scan_ev": 1.93, "correction_included_in_hse06_ev": 0.55, "bonds_of_the_added_W": "O at 1.74, O at 1.80, O at 1.85, O at 1.91, O at 2.14, O at 2.55 Å", "unpaired_electrons_tried_in_either_method": [0], "starts": {"HSE06": 1, "r²SCAN": 7}, "largest_force_ev_per_angstrom": 0.05, "relaxed_positions_of_atoms_that_moved_over_0.15_angstrom": {"Hf1": [9.0, 1.4, 11.29], "Hf2": [3.12, 7.76, 1.02], "Hf3": [5.28, 10.43, 0.33], "Hf11": [7.09, 8.56, 3.0], "Hf15": [1.66, 10.79, 9.26], "O20": [10.46, 0.57, 10.16], "O22": [11.96, 10.14, 8.49], "O23": [5.77, 6.99, 8.23], "O24": [9.26, 9.58, 9.01], "O35": [6.57, 6.76, 2.68], "O39": [10.67, 8.34, 11.27], "O41": [5.66, 9.27, 1.86], "O43": [7.33, 8.25, 10.1], "O44": [6.31, 0.88, 1.11], "O45": [4.13, 5.13, 10.84], "O46": [11.08, 2.4, 0.34], "O49": [7.4, 0.36, 7.29], "O50": [1.18, 0.5, 2.02], "O52": [8.41, 8.2, 1.21], "O59": [1.3, 7.33, 0.38], "O60": [3.45, 11.05, 0.56], "O64": [8.32, 10.22, 11.31], "O69": [4.26, 8.39, 11.28], "O75": [5.54, 10.24, 10.07], "O77": [10.34, 10.86, 1.08], "O78": [7.65, 1.26, 9.84], "O82": [2.76, 9.23, 2.34], "Si93": [0.37, 8.13, 11.04], "Si97": [10.46, 10.65, 8.72], "Si105": [2.79, 10.89, 2.03]}}, {"charge": "+1", "unpaired_electrons": 1, "carriers": "on or beside the defect", "lowest_of_the_charges_tried_at_fermi_levels": "above 2.61 eV and below 3.56 eV", "formation_energy_in_r2scan_ev": 3.82, "correction_included_in_hse06_ev": 0.11, "bonds_of_the_added_W": "O at 1.75, O at 1.93, O at 1.99, O at 1.99, O at 2.16, O at 2.43 Å", "atoms_with_most_spin": [{"atom": "W108", "spin": 0.75}], "unpaired_electrons_tried_in_either_method": [1], "starts": {"HSE06": 1, "r²SCAN": 8}, "largest_force_ev_per_angstrom": 0.028, "relaxed_positions_of_atoms_that_moved_over_0.15_angstrom": {"Hf2": [3.2, 7.76, 0.98], "Hf3": [5.44, 10.45, 0.29], "O35": [6.61, 6.76, 2.66], "O39": [10.7, 8.25, 11.31], "O41": [5.68, 9.26, 1.83], "O44": [6.24, 0.98, 1.21], "O52": [8.43, 8.36, 1.26], "O59": [1.38, 7.32, 0.35], "O60": [3.57, 10.98, 0.52], "O64": [7.99, 10.33, 11.29], "O69": [4.37, 8.32, 11.25], "O82": [2.8, 9.21, 2.32], "Si93": [0.36, 8.11, 11.06]}}, {"charge": "0", "unpaired_electrons": 2, "carriers": "on or beside the defect", "lowest_of_the_charges_tried_at_fermi_levels": "above 3.56 eV and below 4.43 eV", "formation_energy_in_r2scan_ev": 6.64, "bonds_of_the_added_W": "O at 1.87, O at 1.96, O at 2.06, O at 2.08, O at 2.25, O at 2.37 Å", "atoms_with_most_spin": [{"atom": "W108", "spin": 1.47}, {"atom": "O52", "spin": 0.1, "from_the_added_atom_angstrom": 1.9, "bonds": "W at 1.87, Hf at 2.00 Å"}], "unpaired_electrons_tried_in_either_method": [0, 2], "starts": {"HSE06": 1, "r²SCAN": 11}, "largest_force_ev_per_angstrom": 0.026, "relaxed_positions_of_atoms_that_moved_over_0.15_angstrom": {"O39": [10.76, 8.24, 11.37], "O52": [8.27, 8.36, 1.26]}}, {"charge": "−1", "unpaired_electrons": 1, "carriers": "on or beside the defect", "lowest_of_the_charges_tried_at_fermi_levels": "above 4.43 eV", "formation_energy_in_r2scan_ev": 10.23, "correction_included_in_hse06_ev": 0.23, "bonds_of_the_added_W": "O at 1.96, O at 2.06, O at 2.10, O at 2.12, O at 2.20, O at 2.23 Å", "atoms_with_most_spin": [{"atom": "W108", "spin": 0.81}], "other_minima": [{"uncorrected_energy_over_this_in_hse06_ev": 0.23, "unpaired_electrons": 3}], "unpaired_electrons_tried_in_either_method": [1, 3], "starts": {"HSE06": 2, "r²SCAN": 20}, "largest_force_ev_per_angstrom": 0.047, "relaxed_positions_of_atoms_that_moved_over_0.15_angstrom": {"Hf2": [3.36, 8.03, 1.02], "Hf3": [5.91, 9.82, 0.21], "Hf4": [7.12, 10.56, 9.0], "Hf6": [3.94, 9.61, 4.17], "Hf9": [7.71, 6.73, 9.14], "Hf12": [7.25, 3.47, 9.21], "Hf15": [1.65, 10.75, 9.24], "O22": [11.88, 10.19, 8.48], "O23": [5.87, 7.03, 8.14], "O24": [9.17, 9.65, 9.08], "O33": [8.58, 5.05, 8.55], "O37": [2.05, 0.81, 7.75], "O39": [10.71, 8.2, 11.24], "O40": [9.88, 0.59, 7.47], "O41": [5.24, 8.95, 2.08], "O43": [6.94, 8.53, 10.02], "O44": [6.2, 0.5, 1.34], "O47": [8.75, 6.36, 11.01], "O49": [7.31, 0.51, 7.26], "O50": [1.43, 0.56, 1.7], "O52": [7.6, 8.58, 0.93], "O54": [8.71, 2.82, 7.75], "O57": [3.29, 10.66, 5.68], "O58": [5.06, 4.68, 3.56], "O59": [1.53, 7.52, 0.31], "O60": [3.67, 10.28, 0.49], "O64": [7.94, 10.5, 11.13], "O71": [3.75, 0.37, 3.07], "O72": [0.82, 9.74, 11.03], "O78": [7.64, 1.47, 9.66], "O82": [2.59, 9.23, 2.51], "O83": [6.54, 5.33, 10.14], "O85": [10.04, 4.86, 1.07], "O86": [6.79, 3.85, 5.33], "Si90": [8.58, 1.42, 6.96], "Si91": [7.31, 1.08, 2.29], "Si93": [0.39, 8.13, 11.02], "Si104": [5.36, 5.63, 2.29], "W108": [8.8, 8.56, 10.99]}}]}